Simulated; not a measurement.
{"material": "A free film of tetragonal (P4₂/nmc) Hf0.5Zr0.5O2 with (110) faces, 8 layers of cations thick, at its crystal's own lattice, with 2 × (H2O taken up) on each face of the cell", "series": ["A free film of tetragonal (P4₂/nmc) Hf0.5Zr0.5O2 with (110) faces, 8 layers of cations thick, at its crystal's own lattice, with both faces ended alike. What changes is the ending.", "A free film of tetragonal (P4₂/nmc) Hf0.5Zr0.5O2 with (110) faces, at its crystal's own lattice, with 2 × (H2O taken up) on each face of the cell. What changes is the thickness.", "A free film of a compound in the phase tetragonal (P4₂/nmc) with (110) faces, 8 layers of cations thick, at its crystal's own lattice, with 2 × (H2O taken up) on each face of the cell. What changes is the compound.", "A free film of Hf0.5Zr0.5O2 with faces that come from the fluorite cube's {100}, 8 layers of cations thick, at its crystal's own lattice, with 2 × (H2O taken up) on each face of the cell. What changes is the phase and its face."], "method": "Plane-wave PAW DFT in VASP 6.6.1, with static nuclei and a 600 eV cutoff, on a neutral periodic film of Hf8Zr8O36H8 with 14 Å of vacuum and a dipole correction. It was cut from the crystal's r²SCAN+rVV10 structure (indexed on a cell of 3.580, 3.580 and 5.181 Å at 90.0°, 90.0° and 90.0°), with a face of 5.062 × 5.181 Å at 90.0°. Hf and Zr fill alternate planes, which cross the film. Energies are on a 2×2 k-mesh that is shifted off Γ. Levels are on a 2×2 one with Γ, which can miss a band's edge, and so are HSE06's energies, as differences from r²SCAN+rVV10's. One-shot HSE06 is HSE06's energy and levels on r²SCAN+rVV10's orbitals, without self-consistency. There is no vibrational energy, substrate or electrode. The learned potential PET-MAD, with an electrostatic term of ours, relaxed 543 arrangements of a face on 1 cut of the crystal, with the inside held, and then 27 whole films. It also relaxed 2 starts made from the forms that like films take at another thickness or strain, in a smaller cell or in a like compound, or from its own with Hf and Zr exchanged. With steps from PET-MAD, r²SCAN+rVV10 relaxed 2 structures, and this is the lowest that keeps the phase. The others ended -0.26 eV from it. No larger cell was searched, and no other phase unless this film or a like one fell into it. Every atom was free, with no symmetry. The other functionals' values are single points on that structure and on its crystal's. By our own marks, a film keeps its phase if at most a twentieth of its middle layers' bonds break, as few are new, and as vectors they lie within 0.3 Å of the crystal's on average, and keep 40% of the differences between their lengths. A bond that moves by over 1.2 Å counts as broken.", "known_errors": ["r²SCAN+rVV10's adsorption energies of water, with no vibrations, against 10 heats measured on oxides' powders: 39% off on average (our mark is 25%), and 10 are too large in size; the changes between them are 59% off (mark 50%), and 26 of 33 go the right way. This missed our marks.", "r²SCAN+rVV10's adsorption energies of water and ammonia, with no vibrations, against 6 from thermal desorption off single faces of TiO2 and MgO: 24% off on average (our mark is 25%), and 5 are too large in size; the changes between them are 40% off (mark 50%), and 6 of 6 go the right way. This met our marks.", "r²SCAN+rVV10's surface energies with water, against 7 measured on powders: 62% off on average (our mark is 25%), and 0 are too large in size; the changes between them are 92% off (mark 50%), and 13 of 17 go the right way. This missed our marks.", "The crystals' ionisation energies in HSE06, one-shot or self-consistent, against 9 from photoemission on oxides and GaN: 7% off on average (our mark is 10%), and 3 are too large in size; the changes between them are 71% off (mark 50%), and 24 of 27 go the right way. This missed our marks.", "A search with twice the effort, from another seed, found a lower form, by over 0.02 J/m², in 3 of 34 films with an ending or moved ions that keep their phase. The largest gain was 0.09 J/m², or 8% of their mean surface energy.", "The records give the forms so found, but a film with no such start may have missed as much.", "With hydrogen on the faces, the levels depend on which of several nearly tied arrangements is lowest. In 33 of our first 94 watered films with several forms, those within 0.1 eV of each other differed by over 0.5 eV in the vacuum's step, and by up to 1.9 eV, or 30% of an ionisation energy.", "In PBEsol, Quantum ESPRESSO's energies for each area differ from VASP's by 1.1% on average, in 82 of our bare films.", "On average over the 306 of our bare Hf0.5Zr0.5O2 films that had both, one-shot HSE06 differs from self-consistent HSE06 by 0.2% in the energy for each area, +0.05 eV (+0.6%) in the ionisation energy and +0.13 eV (+2.4%) in the gap."], "doubts": ["Some of these results are doubtful; see the notes after them."], "thickness_at_the_crystal's_density_nm": 2.02, "r²SCAN+rVV10_phase": "Of the 80 bonds that its middle has as cut, it has broken 0, and it has made 0 new. As vectors they lie 0.01 Å from the crystal's, and have 99% of the differences between their lengths. The coordination there is 6.8. So it keeps its phase. It is only metastable, as another film that was found lies 0.26 eV a cell (16 meV per cation) lower in r²SCAN+rVV10, at the same lattice. Of the 80 bonds that that one's middle has as cut, it has broken 8, and it has made 0 new. As vectors they lie 0.49 Å from the crystal's, and have 98% of the differences between their lengths. The coordination there is 6.8. So it has left its phase, as it was cut. Of the compound's crystals that we calculated, each turned and strained to fit, the nearest to its middle is polar orthorhombic (Pca2₁), with the atoms a root-mean-square 0.03 Å off, and the next is tetragonal (P4₂/nmc), at 0.40 Å.", "energies": {"about": "The film's energy over that of its crystal and the gases, for the area of its two faces, so it's their mean. The cell takes up 4 H2O, as free molecules at 0 K.", "surface_energy_J_per_m2": {"r²SCAN+rVV10": -0.24, "r²SCAN": -0.274, "PBEsol": -0.313, "LDA": -0.654, "one-shot HSE06": -0.126, "HSE06": -0.131}, "the_compound's_usual_phase": "monoclinic (P2₁/c)", "the_film's_energy_over_that_phase's_crystal_and_the_gases_meV_per_cation": {"r²SCAN+rVV10": 45.8, "r²SCAN": 58.0, "PBEsol": 42.6, "LDA": -49.2, "one-shot HSE06": 100.0, "HSE06": 98.0}, "its_own_crystal's_part_of_that_meV_per_cation": {"r²SCAN+rVV10": 94.9, "r²SCAN": 114.1, "PBEsol": 106.6, "LDA": 84.7, "one-shot HSE06": 125.9, "HSE06": 124.8}, "coverage": "7.63 × (H2O taken up) per nm²", "energy_of_the_change_from_the_bare_film_eV": {"for": "each (H2O taken up)", "r²SCAN+rVV10": -1.883, "r²SCAN": -1.667, "PBEsol": -1.67, "LDA": -2.238, "one-shot HSE06": -1.434, "HSE06": -1.438, "methods_agree_on_the_sign": "yes"}}, "r²SCAN+rVV10_stress": {"about": "The film's stress beyond its crystal's, as the mean of its two faces. It's positive where a face would shrink, and x is along the cell's first axis.", "surface_stress_N_per_m": {"xx": -0.83, "yy": 0.27, "xy": 0.01}}, "levels_eV": {"the_top's_vacuum_over_the_bottom's": {"r²SCAN+rVV10": 0.0, "r²SCAN": 0.0, "PBEsol": 0.0, "LDA": 0.0, "HSE06": 0.0}, "about_the_edges": "Against the vacuum beside each face. The film's own edges are its last filled and first empty levels, wherever in the film they lie. The crystal's edges are those of the bulk, placed by the mean potential at the middle layers' cations, so they leave out surface states and confinement.", "the_film's_own_edges": {"r²SCAN+rVV10": {"top": {"ionisation_energy": 5.94, "electron_affinity": 1.12}, "bottom": {"ionisation_energy": 5.94, "electron_affinity": 1.11}, "gap": 4.82}, "one-shot HSE06": {"top": {"ionisation_energy": 6.7, "electron_affinity": 0.61}, "bottom": {"ionisation_energy": 6.7, "electron_affinity": 0.61}, "gap": 6.09}, "HSE06": {"top": {"ionisation_energy": 6.68, "electron_affinity": 0.75}, "bottom": {"ionisation_energy": 6.68, "electron_affinity": 0.75}, "gap": 5.93}}, "the_crystal's_edges": {"r²SCAN+rVV10": {"top": {"ionisation_energy": 6.03, "electron_affinity": 1.22}, "bottom": {"ionisation_energy": 6.03, "electron_affinity": 1.22}, "gap": 4.81}, "one-shot HSE06": {"top": {"ionisation_energy": 6.74, "electron_affinity": 0.71}, "bottom": {"ionisation_energy": 6.73, "electron_affinity": 0.7}, "gap": 6.03}, "HSE06": {"top": {"ionisation_energy": 6.72, "electron_affinity": 0.79}, "bottom": {"ionisation_energy": 6.72, "electron_affinity": 0.79}, "gap": 5.94}}, "change_in_the_crystal's_ionisation_energy_from_the_bare_film_as_the_faces'_mean": {"r²SCAN+rVV10": -1.96, "one-shot HSE06": -1.96, "HSE06": -1.97, "methods_agree_on_the_sign": "yes"}}, "r²SCAN+rVV10_structure": {"about": "Coordinations are Hoppe's effective ones, with their weighted bond lengths. An anion's charge is Bader's, with its hydrogens'. A face's anions are those down to 1.2 Å under its outer layer of cations.", "space_group_within_0.05_A": "P2", "its_cut_leaves_two_like_faces": true, "the_crystal": {"coordination": 6.7, "bond_A": 2.15, "bader_charge_e": 2.68, "anions": ["8 O on 4 cations at 2.22 Å, -1.34 e"]}, "layers_of_cations_from_the_top": {"coordination": [7.6, 6.3, 6.9, 6.7, 6.7, 6.9, 6.3, 7.6], "bond_A": [2.192, 2.129, 2.156, 2.15, 2.149, 2.156, 2.129, 2.192], "bader_charge_e": [2.7, 2.67, 2.68, 2.68, 2.68, 2.68, 2.67, 2.7]}, "spacings_between_them_A": [2.532, 2.527, 2.533, 2.531, 2.534, 2.527, 2.532], "their_changes_from_the_crystal's_percent": [0.0, -0.2, 0.1, 0.0, 0.1, -0.2, 0.0], "each_face's_anions_and_any_foreign_ones_inside": {"top": ["1 O on 4 cations at 2.23 Å, -1.33 e", "4 OH on 2 cations at 2.22 Å, -0.68 e"], "bottom": ["1 O on 4 cations at 2.23 Å, -1.33 e", "4 OH on 2 cations at 2.22 Å, -0.68 e"]}, "cell_A": [[5.062, 0.0, 0.0], [0.0, 5.181, 0.0], [0.0, 0.0, 35.8]], "fractional_positions": {"H": "0.2477 0.7349 0.8051; 0.2667 0.2396 0.8047; 0.9491 0.4647 0.7848; 0.5531 0.9643 0.7842; 0.9475 0.9644 0.2158; 0.5514 0.4648 0.2152; 0.2335 0.2396 0.1953; 0.2529 0.7349 0.1949", "O": "0.1905 0.6665 0.7815; 0.3191 0.1707 0.7809; 0.8170 0.3308 0.7786; 0.6834 0.8276 0.7784; 0.2691 0.7946 0.7140; 0.2358 0.2976 0.7134; 0.7340 0.2044 0.7121; 0.7699 0.7015 0.7119; 0.2472 0.6978 0.6417; 0.2523 0.2009 0.6416; 0.7536 0.2987 0.6411; 0.7448 0.7956 0.6408; 0.2514 0.7975 0.5710; 0.2492 0.3011 0.5708; 0.7493 0.2021 0.5707; 0.7509 0.6984 0.5706; 0.2501 0.6991 0.5000; 0.2501 0.2024 0.5000; 0.7501 0.7980 0.5000; 0.7502 0.3011 0.5000; 0.7494 0.6985 0.4294; 0.7510 0.2022 0.4293; 0.2511 0.3013 0.4292; 0.2489 0.7977 0.4291; 0.7558 0.7958 0.3592; 0.7469 0.2990 0.3589; 0.2480 0.2012 0.3585; 0.2533 0.6980 0.3583; 0.7306 0.7018 0.2881; 0.7667 0.2047 0.2879; 0.2649 0.2979 0.2866; 0.2315 0.7949 0.2861; 0.8171 0.8277 0.2216; 0.6835 0.3310 0.2214; 0.1813 0.1709 0.2191; 0.3101 0.6668 0.2185", "Zr": "0.9942 0.0017 0.7475; 0.4984 0.9960 0.6768; 0.9986 0.9994 0.6061; 0.4999 0.9997 0.5354; 0.0003 0.9998 0.4647; 0.5017 0.9996 0.3939; 0.0021 0.9962 0.3232; 0.5063 0.0020 0.2525", "Hf": "0.5092 0.5025 0.7473; 0.0026 0.4941 0.6766; 0.5011 0.5002 0.6061; 0.0005 0.4995 0.5353; 0.4998 0.4996 0.4647; 0.9992 0.5004 0.3939; 0.4980 0.4944 0.3234; 0.9913 0.5027 0.2527"}}, "notes_on_the_results": {"doubts": ["The bare film that its change counts from is only metastable, 0.56 J/m² over one that has left the phase, in r²SCAN+rVV10.", "No barrier towards the lower film was calculated, so this one may only rest on a shoulder on the way there."]}, "run_times": ["a crystal's r²SCAN+rVV10 relaxation in VASP, with steps from PET-MAD, 5 runs (12 to 24 atoms): 246 to 776 s each on 16 vCPUs (AMD EPYC, Intel Xeon).", "a search of the faces with the learned potential PET-MAD, 5 runs (48 to 60 atoms): 237 to 429 s each on 16 vCPUs (AMD EPYC, Intel Xeon).", "a film's r²SCAN+rVV10 relaxation in VASP, with steps from PET-MAD, 14 runs (48 to 60 atoms): 392 to 2,201 s each on 16 vCPUs (AMD EPYC, Intel Xeon).", "relaxations with the learned potential PET-MAD, 6 runs (48 to 60 atoms): 46 to 226 s each on 8 vCPUs (AMD EPYC, Intel Xeon).", "a film's single points in VASP, in r²SCAN+rVV10, r²SCAN, PBEsol and the LDA, with Bader's charges by critic2, 2 runs (48 to 60 atoms): 846 to 1,305 s each on 16 vCPUs (AMD EPYC).", "a film's one-shot HSE06 single point in VASP, after one in r²SCAN+rVV10, 2 runs (48 to 60 atoms): 832 to 891 s each on 16 vCPUs (AMD EPYC, Intel Xeon).", "a film's HSE06 single point in VASP, after one in r²SCAN+rVV10, 2 runs (48 to 60 atoms): 3,930 to 5,298 s each on 32 vCPUs (AMD EPYC, Intel Xeon).", "a crystal's single points in VASP, in r²SCAN+rVV10, r²SCAN, PBEsol and the LDA, with Bader's charges by critic2 (12 atoms): 136 s on 8 vCPUs (Intel Xeon).", "a crystal's one-shot HSE06 single point in VASP, after one in r²SCAN+rVV10, 3 runs (12 atoms): 97 to 210 s each on 8 vCPUs (AMD EPYC).", "a crystal's HSE06 single point in VASP, after one in r²SCAN+rVV10 (12 atoms): 750 s on 16 vCPUs (AMD EPYC).", "a crystal's single points in VASP, in r²SCAN+rVV10, r²SCAN, PBEsol and the LDA, with Bader's charges by critic2, 2 runs (12 atoms): 192 to 322 s each on 16 vCPUs (AMD EPYC).", "a crystal's HSE06 single point in VASP, after one in r²SCAN+rVV10, 2 runs (12 atoms): 929 to 1,123 s each on 32 vCPUs (AMD EPYC).", "a molecule's r²SCAN+rVV10 relaxation in VASP, and its single points in the other functionals (3 atoms): 457 s on 16 vCPUs (AMD EPYC)."]}